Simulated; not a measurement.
{"formula": "C13H21NaO4", "space_group": "P1", "property": "orbital make-up of the electronic states", "method": {"name": "r²SCAN+rVV10, with Löwdin's projections of the states", "program": "our DFT code", "known_error": "In our tests on 61 crystals, our DFT code and VASP agreed within 0.05 eV on a centre and 1 point on a share nine times in ten, but another choice of orbitals often changes a share by 10 to 60% of itself, and typically moves a centre by 0.1 eV, or by 0.3 for an early metal's d and 0.7 for a metal's p."}, "notes": ["Our DFT code projects the states on free atoms' orbitals, made orthogonal by Löwdin's method, and our own script averages over energy, so counts and shares are approximate.", "A shell's centre is the mean energy of the middle 80% of its filled states, over all its element's atoms, and its marks are the means around their 10% and 90% points. Its count includes its share of the bonds, so a formally empty shell has one too.", "Energies are from the valence-band top, and states are counted down to −12 eV. A shell may have gaps between its marks, so its centre is a mean and needn't be a level. Weight in a distant band can pull a mark far out, and the centre too.", "The shares of the highest filled and the lowest empty state are means over any states that are degenerate with them. Those within 0.3 eV can differ, since a flatter band nearby can outweigh that state.", "The rest of the states lies in shells that aren't named, such as most elements' outer s, or in no orbital, as between the atoms. Most metals' empty p shells aren't projected on, so their neighbours' counts and shares take in part of that weight.", "The remaining notes are on the crystal's structure and ground state.", "The gap in r²SCAN+rVV10 is typically 20 to 30% too narrow, by our tests."], "caution": "Some of these results are doubtful; see the notes after them.", "values": {"filled_shells": {"H 1s": {"electrons_per_atom": 0.7, "centre_eV": -5.1, "lower_mark_eV": -10.2, "upper_mark_eV": -2.3}, "C 2p": {"electrons_per_atom": 2.9, "centre_eV": -4.27, "lower_mark_eV": -8.6, "upper_mark_eV": -1.2}, "O 2p": {"electrons_per_atom": 4.9, "centre_eV": -3.4, "lower_mark_eV": -7.4, "upper_mark_eV": -0.8}}, "shares_within_0.3_eV_of_the_valence_band_top_percent": {"C 2p": 80, "O 2p": 14, "H 1s": 4, "the rest": 2}, "shares_within_0.3_eV_of_the_conduction_band_bottom_percent": {"C 2p": 86, "H 1s": 3, "O 2p": 3, "the rest": 8}, "shares_of_the_highest_filled_state_percent": {"C 2p": 81, "O 2p": 14, "H 1s": 3, "the rest": 2}, "shares_of_the_lowest_empty_state_percent": {"C 2p": 89, "O 2p": 2, "H 1s": 2, "the rest": 8}}, "structure": {"cell": {"a": 5.64, "b": 5.942, "c": 23.288, "alpha": 93.11, "beta": 93.32, "gamma": 118.31}, "sites": [["Na", "1a", -0.0284, 0.0068, -0.0002], ["Na", "1a", 0.3734, 0.2493, 0.1198], ["H", "1a", 0.0047, 0.5164, 0.0071], ["H", "1a", 0.002, 0.4262, 0.07], ["H", "1a", 0.005, 0.7767, 0.8061], ["H", "1a", 0.0255, 0.0141, 0.2028], ["H", "1a", 0.1175, 0.1047, 0.2775], ["H", "1a", 0.2727, 0.8385, 0.6004], ["H", "1a", 0.246, 0.3393, 0.6079], ["H", "1a", 0.3376, 0.2903, 0.2279], ["H", "1a", 0.3385, 0.1571, 0.4503], ["H", "1a", 0.3759, 0.0572, 0.7004], ["H", "1a", 0.3193, 0.0263, 0.8817], ["H", "1a", 0.4106, 0.2033, 0.7896], ["H", "1a", 0.4664, 0.4917, 0.6712], ["H", "1a", 0.3599, 0.7692, 0.1142], ["H", "1a", 0.5114, 0.9184, 0.5156], ["H", "1a", 0.4574, 0.8697, 0.0548], ["H", "1a", 0.4477, 0.4838, 0.0076], ["H", "1a", 0.5494, 0.3215, 0.6184], ["H", "1a", 0.518, 0.7096, 0.2555], ["H", "1a", 0.5509, 0.7661, 0.4524], ["H", "1a", 0.5533, 0.3639, 0.403], ["H", "1a", 0.5813, 0.548, 0.8681], ["H", "1a", 0.6009, 0.331, 0.0225], ["H", "1a", 0.7283, 0.4153, 0.5286], ["H", "1a", 0.728, 0.0545, 0.334], ["H", "1a", 0.828, 0.9367, 0.5054], ["H", "1a", 0.7731, 0.16, 0.8472], ["H", "1a", 0.7417, 0.4801, 0.317], ["H", "1a", 0.8044, 0.2418, 0.9221], ["H", "1a", 0.7726, 0.2291, 0.242], ["H", "1a", 0.8323, 0.9694, 0.895], ["H", "1a", 0.8806, 0.2007, 0.4233], ["H", "1a", 0.9461, 0.5955, 0.4775], ["H", "1a", 0.7852, 0.9266, 0.1013], ["H", "1a", 0.8645, 0.1004, 0.6729], ["H", "1a", 0.8337, 0.4295, 0.7269], ["H", "1a", 0.8947, 0.8935, 0.7203], ["H", "1a", 0.961, 0.8427, 0.5948], ["H", "1a", 1.0418, 0.4196, 0.5234], ["H", "1a", 0.9019, 0.7475, 0.1153], ["H", "1a", 0.9538, 0.8274, 0.3962], ["H", "1a", 1.0218, 0.6624, 0.646], ["C", "1a", 0.0086, 0.0802, 0.7032], ["C", "1a", -0.0151, 0.3444, 0.2343], ["C", "1a", -0.0008, 0.4555, 0.7576], ["C", "1a", -0.018, 0.4536, 0.1763], ["C", "1a", 0.1153, 0.841, 0.6252], ["C", "1a", 0.0791, 0.8015, 0.3656], ["C", "1a", 0.1104, 0.291, 0.7518], ["C", "1a", 0.0958, 0.6519, 0.8022], ["C", "1a", 0.1138, 0.5657, 0.2812], ["C", "1a", 0.1245, 0.1783, 0.2353], ["C", "1a", 0.2322, 0.0745, 0.6695], ["C", "1a", 0.3202, 0.3285, 0.7927], ["C", "1a", 0.3087, 0.6918, 0.8421], ["C", "1a", 0.3831, 0.3212, 0.6403], ["C", "1a", 0.3574, 0.9662, 0.3716], ["C", "1a", 0.3363, 0.8018, 0.9471], ["C", "1a", 0.3922, 0.7331, 0.2864], ["C", "1a", 0.4178, 0.5246, 0.8372], ["C", "1a", 0.4212, 0.9118, 0.8893], ["C", "1a", 0.4887, 0.1773, 0.4202], ["C", "1a", 0.511, 0.9291, 0.3308], ["C", "1a", 0.6518, 0.9367, 0.4833], ["C", "1a", 0.7338, 0.1833, 0.4541], ["C", "1a", 0.7259, 0.0807, 0.8888], ["C", "1a", 0.8705, 0.4169, 0.4983], ["C", "1a", 0.9589, 0.6052, 0.321], ["O", "1a", 0.0946, 0.7285, 0.957], ["O", "1a", 0.1683, 0.4885, 0.1441], ["O", "1a", 0.4212, 0.3214, 0.0212], ["O", "1a", 0.4807, 0.9244, 0.0962], ["O", "1a", 0.508, 0.7854, 0.9816], ["O", "1a", 0.7974, 0.509, 0.1641], ["O", "1a", 0.9207, 0.3665, 0.0302], ["O", "1a", 0.942, 0.9006, 0.095]], "relaxed_in": "r²SCAN+rVV10", "starting_structure": "a measured one from the Crystallography Open Database"}, "ground_state": {"method": "r²SCAN+rVV10", "program": "our DFT code", "energy_above_hull_meV_per_atom": 70, "magnetic_order": "none"}, "notes_on_the_results": {"notes": ["What a shell has below the lowest energy that is counted, as in the 2s bands of N, O and F, is left out, so its count can be short. That limit may run through a band here, so the marks and centres of H 1s may depend on it.", "The remaining notes are on the crystal's structure and ground state.", "The crystal's relaxation moved far from the starting structure.", "Its volume ends 7% smaller than in the measured structure from which it began. The calculation leaves out thermal and zero-point expansion."]}, "run_times": {"this_property": ["Our DFT code, r²SCAN+rVV10 single point with density of states (78 atoms, 75 k-points, 363-point k-mesh for the density of states): 10 min on 16 vCPUs (AMD EPYC)."]}}